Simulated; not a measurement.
{"formula": "AcGaO3", "space_group": "Pm-3m", "property": "relaxed structure and formation energy", "method": {"name": "r²SCAN", "program": "dft", "known_error": "On oxides and halides in our tests, it missed measured formation enthalpies by 0.07 eV per atom and volumes by 1% on average."}, "notes": ["A learned potential took the relaxation's first steps, and DFT finished it. No distortion of lower symmetry was looked for, except any that an order of spins or orbitals brings, so the crystal may be unstable against one.", "The values with spin–orbit coupling rest on a further run, with no atom moved. All the others leave it out.", "The hull is built from a list of measured and predicted phases of these elements, in the same method. Most of those were relaxed by a learned potential and then loosely by DFT, which in a few left the potential's cell as it was.", "The formation energy is relative to α-Ga, fcc Ac and O₂ molecules.", "The relaxed crystal is itself among the listed phases, one from the Materials Project.", "Actinium has no stable isotope, so this crystal is radioactive.", "The gap in r²SCAN is typically 20 to 30% too narrow, by our tests."], "structure": {"cell": {"a": 3.944}, "sites": [["Ga", "1a", 0, 0, 0], ["Ac", "1b", 0.5, 0.5, 0.5], ["O", "3d", 0.5, 0, 0]], "relaxed_in": "r²SCAN", "before_relaxation": {"source": "a calculated one from the Materials Project", "space_group": "Pm-3m", "cell": {"a": 3.946}, "sites": [["Ga", "1a", 0, 0, 0], ["Ac", "1b", 0.5, 0.5, 0.5], ["O", "3d", 0.5, 0, 0]]}}, "values": {"formation_energy_eV_per_atom": -2.963, "energy_above_hull_meV_per_atom": 0, "cohesive_energy_eV_per_atom": 5.94, "band_gap_eV": 3.92, "gap_is_direct": false, "least_direct_gap_eV": 4.02, "density_g_per_cm3": 9.33, "volume_Å3_per_atom": 12.27, "magnetic_order": "none", "formation_energy_with_spin_orbit_eV_per_atom": -2.957, "band_gap_with_spin_orbit_eV": 3.89, "least_direct_gap_with_spin_orbit_eV": 3.89, "dimensions_of_bonding": 3, "is_polar": false, "nearest_neighbours_Å": {"Ga–O": 1.97, "Ac–O": 2.79}, "neighbours": {"Ga": "6 O at 1.97 Å [GaO₆ octahedron]", "Ac": "12 O at 2.79 Å [AcO₁₂ cuboctahedron]", "O": "2 Ga at 1.97 Å (180° apart) and 4 Ac at 2.79 Å"}, "shortest_distances_of_other_pairs_Å": {"Ga–Ac": 3.42, "Ga–Ga": 3.94, "Ac–Ac": 3.94}, "lowest_mixture_of_other_formulas": [{"formula": "Ac4Ga2O9", "space_group": "P2_1/c", "share_of_atoms": 0.75, "formation_energy_eV_per_atom": -3.197, "structure_is_by_analogy": true}, {"formula": "Ga2O3", "space_group": "C2/m", "share_of_atoms": 0.25, "formation_energy_eV_per_atom": -2.087, "structure_is_from": "the Materials Project"}], "energy_above_that_mixture_meV_per_atom": -43}, "notes_on_the_results": {"notes": ["Through its 6 O, Ga shares faces with 8 Ac, and corners with 6 Ga (Ga–O–Ga 180°). Through its 12 O, Ac shares faces with 8 Ga and 6 Ac, and corners with 12 Ac.", "Learned potentials relaxed some other structures of this formula and put them higher, and DFT didn't calculate them. The nearest is in space group P6_3cm, and is estimated to lie about 210 meV per atom higher.", "No moments survive from a start with parallel spins.", "The band gap is indirect, from a point near k = (0.29, 0.29, 0) to Γ. The least direct gap lies at Γ. Here k is in the reciprocal axes of the conventional cell."]}, "run_times": {"relaxation_and_ground_state": ["r²SCAN single point, 3 runs (5 atoms): from 2 s (5×5×5 k-mesh) to 6 s (128 k-points, spin-polarised) on 4 vCPUs (Intel Xeon), summing to 13 s.", "r²SCAN relaxation (5 atoms, 128 k-points, 4 steps): 12 s on 4 vCPUs (Intel Xeon Platinum 8375C).", "r²SCAN single point with band energies, 3 runs (5 atoms, 128 k-points): from 2 s (bands at 15 k-points) to 4 s (bands at 45 k-points) on 4 vCPUs (Intel Xeon), summing to 8 s.", "r²SCAN+SOC single point with band energies (5 atoms, 5×5×5 k-mesh, bands at 8 k-points): 14 s on 4 vCPUs (Intel Xeon Platinum 8488C).", "Together these used 3.1 vCPU-minutes."]}}